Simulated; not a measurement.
{"formula": "Ca2MnO4", "space_group": "I4_1/acd", "property": "lattice thermal conductivity", "of": {"temperature_K": 300}, "method": {"name": "the phonons' Boltzmann equation with three-phonon, four-phonon and isotope scattering but none by spins, and wave-like tunnelling between branches, on forces from r²SCAN+U", "program": "The DFT code, phono3py 4.13 and FourPhonon 1.3, with our own scripts for the force constants", "known_error": "In our test of r²SCAN near 300 K on 44 crystals that are bonded in three dimensions, it lay typically 13% above single crystals' measured values and 50% above polycrystals', and one in ten was off by a factor of 2. None of those was a metal or a magnet, or held hydrogen."}, "notes": ["The crystal is taken as perfectly ordered, and any mixing of its elements on one kind of site, as in a solid solution, would usually lower the conductivity, and greatly if their masses differ widely.", "The conductivity is a mean over directions, for the perfect lattice as it is at 0 K, whether or not that survives to this temperature.", "The force constants were fitted to the forces in 50 randomly displaced supercells, with Born charges found by perturbation theory with PBEsol+U, on the crystal as relaxed in that, with a U of 3.9 eV on Mn.", "The forces are those of the antiferromagnetic state that was calculated, at 0 K. Heat that the spins carry is left out, and so is their scattering of phonons. That scattering would lower the lattice's part, above all where the spins are disordered. In our test at 300 K, MnF₂, MnO and MnTe, and NiO and Fe₂O₃ with a U, came out at 0.7 to 1.4 times their measured conductivities, but Cr₂O₃ at 3.4 times.", "The strongest bonds set the cubic forces' share, which says little of a loosely held atom.", "The carriers' medians are weighted by the heat that each mode carries, and that of the free path needn't be the product of the other two. These medians follow whichever modes still carry the heat, so more scattering can raise them.", "Branches are counted from the lowest at each wavevector.", "The phonons' mesh has 150 wavevectors, and a listed mode's share of the heat is that of all its equivalent wavevectors together. The modes nearest Γ also stand for the longer waves that the mesh misses, so their shares, and those of the lowest frequencies, depend on the mesh. The four-phonon rates are sampled at random, so the lifetime and share of a mode that is scattered mostly that way can be far off.", "Tunnelling between branches is in the conductivity, and is left out of the shares of the heat and of the medians.", "The grains' walls are taken to scatter every phonon. The values by axis within one grain have the bulk crystal's tunnelling.", "An element's sites are numbered in the order in which the structure lists them.", "The heat capacity and the diffusivity too are the vibrations' alone.", "Wavevectors q are in the reciprocal axes of the conventional cell.", "The remaining notes are on the crystal's structure and ground state.", "In our tests on oxides, the gap in r²SCAN with a U missed measured ones by 0.5 eV on average, and was about as often too wide as too narrow.", "r²SCAN+U can choose the wrong magnetic order, or give one to a crystal that really has none."], "values": {"conductivity_W_per_m_K": 3.7, "conductivity_by_axis_W_per_m_K": {"a": 4.0, "b": 4.0, "c": 2.9}, "isotopically_pure_conductivity_W_per_m_K": 3.7, "conductivity_in_100_nm_grains_W_per_m_K": 3.2, "conductivity_by_axis_within_one_100_nm_grain_W_per_m_K": {"a": 3.5, "b": 3.5, "c": 2.5}, "frequency_below_which_heat_is_carried_in_100_nm_grains_cm-1": {"50%": 139, "90%": 484}, "percent_of_heat_by_the_lowest_three_branches_in_100_nm_grains": 36, "lattice_thermal_diffusivity_mm2_per_s": 1.3, "isochoric_heat_capacity_MJ_per_m3_K": 2.81, "heat_carriers": {"median_free_path_nm": 7.6, "median_speed_km_per_s": 3.8, "median_lifetime_ps": 1.9, "percent_of_heat_capacity_that_carries_half_the_heat": 1.1}, "frequency_below_which_heat_is_carried_cm-1": {"50%": 103, "90%": 453}, "percent_of_heat_by_frequency_cm-1": {"0 to 100": 50, "100 to 200": 19, "200 to 300": 5, "300 to 400": 8, "400 to 500": 10, "500 to 600": 3, "over 600": 5}, "percent_of_heat_by_branch": {"1": 12, "2": 27, "3": 6, "4": 1, "5": 5, "6": 1, "7 to 84": 48}, "modes_that_carry_the_most_heat": [{"branch": 2, "at": "q = (1/5, 0, 0)", "equivalent_wavevectors": 4, "frequency_cm-1": 67, "speed_km_per_s": 4.6, "lifetime_ps": 19, "percent_of_heat": 11.5}, {"branch": 2, "at": "q = (1/5, 0, 1/3)", "equivalent_wavevectors": 8, "frequency_cm-1": 69, "speed_km_per_s": 4.5, "lifetime_ps": 8.5, "percent_of_heat": 8.6}, {"branch": 3, "at": "q = (0, 0, 1/3)", "equivalent_wavevectors": 2, "frequency_cm-1": 38, "speed_km_per_s": 8.1, "lifetime_ps": 22, "percent_of_heat": 4.6}, {"branch": 5, "at": "q = (1/5, 0, 0)", "equivalent_wavevectors": 4, "frequency_cm-1": 98, "speed_km_per_s": 6.8, "lifetime_ps": 2.1, "percent_of_heat": 2.9}, {"branch": 1, "at": "q = (1/5, 0, 1/3)", "equivalent_wavevectors": 8, "frequency_cm-1": 57, "speed_km_per_s": 3.9, "lifetime_ps": 3.5, "percent_of_heat": 2.7}, {"branch": 1, "at": "q = (1/5, 0, 0)", "equivalent_wavevectors": 4, "frequency_cm-1": 54, "speed_km_per_s": 4.0, "lifetime_ps": 4.7, "percent_of_heat": 2.1}, {"branch": 1, "at": "q = (0, 0, 1/3)", "equivalent_wavevectors": 2, "frequency_cm-1": 19, "speed_km_per_s": 4.1, "lifetime_ps": 39, "percent_of_heat": 2.1}, {"branch": 2, "at": "q = (0, 0, 1/3)", "equivalent_wavevectors": 2, "frequency_cm-1": 19, "speed_km_per_s": 4.1, "lifetime_ps": 39, "percent_of_heat": 2.1}], "heat_capacity_weighted_anharmonic_linewidth_percent_of_frequency": 3.7, "cubic_forces_at_classical_thermal_displacements_percent_of_harmonic": 13, "four_phonon_percent_of_heat_carrying_phonons_scattering": 18, "tunnelling_percent_of_conductivity": 22}, "structure": {"origin_choice": 2, "cell": {"a": 5.169, "c": 24.134}, "sites": [["Ca", "16d", 0, 0.25, 0.0507], ["Mn", "8a", 0, 0.25, 0.375], ["O", "16d", 0, 0.25, 0.2945], ["O", "16f", 0.2053, 0.4553, 0.125]], "relaxed_in": "r²SCAN+U (U = 1.7 eV on Mn)", "starting_structure": "a calculated one from the Materials Project"}, "ground_state": {"method": "r²SCAN+U", "program": "dft", "energy_above_hull_meV_per_atom": 0, "magnetic_order": "antiferromagnetic"}, "notes_on_the_results": {"notes": ["The conductivity would be 20% higher without four-phonon scattering, and 1% higher in the relaxation-time approximation.", "Our own correction for the longest sound waves, which phono3py's mesh samples poorly, gives 6% of the conductivity.", "Tunnelling isn't calculated again for the mean values without four-phonon scattering, with one isotope of each element and in grains, but is held at 0.81 W/(m K).", "By the fitted force constants, the lowest optical mode at Γ is 75 cm⁻¹, with 56% of its kinetic energy on Ca and 44% on O (23% on O1 and 21% on O2); and the lowest mode of the waves that double the cell, at the zone-boundary point q = (0, 0, 1), is 46 cm⁻¹, moving the atoms mostly perpendicular to c, with 45% of its kinetic energy on Ca, 43% on O (23% on O1 and 20% on O2) and 12% on Mn.", "A separate calculation of its harmonic spectrum, by frozen waves, found no imaginary mode at its own wavevectors."]}, "run_times": {"this_property": ["Drawing of randomly displaced supercells: 3 s on 4 vCPUs (AMD EPYC).", "r²SCAN+U single point, 54 runs (spin-polarised): from 57 s (84 atoms, 12 k-points) to 3.3 min (140 atoms, 2×2×2 k-mesh) on 16 vCPUs (AMD EPYC), summing to 87 min.", "PBEsol+U single point (28 atoms, 49 k-points, spin-polarised): 21 s on 4 vCPUs (AMD EPYC).", "PBEsol+U single point (28 atoms, 147 k-points, spin-polarised): 11 s on 16 vCPUs (AMD EPYC).", "PBEsol+U relaxation (28 atoms, 49 k-points, spin-polarised, 6 steps): 17 s on 16 vCPUs (AMD EPYC).", "PBEsol+U single point with band energies, 2 runs (28 atoms, 147 k-points, spin-polarised): 25 s (bands at 32 k-points) and 26 s (bands at 66 k-points) on 16 vCPUs (AMD EPYC).", "PBEsol+U DFPT permittivity and Born charges with their ground state (28 atoms, 72 k-points, 256-point k-mesh for the field's response in a reduced basis, spin-polarised): 9.2 min on 32 vCPUs (AMD EPYC).", "phono3py and FourPhonon, phonon Boltzmann transport with three-phonon scattering and randomly sampled four-phonon processes, after a fit of force constants to given forces (28 atoms, 150 three-phonon q-points): 4.3 min on 16 vCPUs (AMD EPYC).", "Together these used 30 vCPU-hours."]}}